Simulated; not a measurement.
{"formula": "BiI3", "space_group": "R-3", "property": "point defect", "of": {"defect": "Te on I's site"}, "method": {"name": "HSE06 supercell at one k-point, with the atoms held where r²SCAN+rVV10 left them after a search in PBEsol, and corrected for its size", "program": "VASP 6.6.1, with our DFT code for the band gap and the permittivities, and pydefect 0.10.1 for the correction"}, "notes": ["Charges from +3 to −1 were calculated, in a supercell of 48 atoms whose images lie 13.5 Å apart. There, at one mean-value k-point, away from Γ, VASP relaxed 18 defect structures with PBEsol, and then, with r²SCAN+rVV10, the best at each charge that the defect held. A relaxation stops, often at its first step in the second functional, once it is predicted to gain under 4 meV more in the first or 8 meV in the second, and that gain is counted. One that runs out of steps may have up to 50 meV left. The size correction (after Kumagai and Oba) uses a static permittivity of 6.1 to 16.1 by axis.", "The remaining notes are on the crystal's structure and ground state.", "Without spin–orbit coupling, the gap in r²SCAN+rVV10 of a compound of Pb, Bi or Po can be far wider than the real one, as it is in PbTe and Bi₂Te₃.", "With spin–orbit coupling a gap in r²SCAN+rVV10 is usually too narrow, so it needn't be nearer the real one than the gap without."], "caution": "Some of these results are doubtful; see the notes after them.", "values": {"host_band_gap_eV": 3.08, "stable_charges": [3, 1, 0, -1], "transition_levels": [{"charges": "+3/+1", "above_valence_band_eV": 0.73, "below_conduction_band_eV": 2.35}, {"charges": "+1/0", "above_valence_band_eV": 0.97, "below_conduction_band_eV": 2.11}, {"charges": "0/-1", "above_valence_band_eV": 1.07, "below_conduction_band_eV": 2.01}]}, "structure": {"cell": {"a": 7.55, "c": 20.871}, "sites": [["Bi", "6c", 0, 0, 0.1666], ["I", "18f", 0.0033, 0.3353, 0.9198]], "relaxed_in": "r²SCAN+rVV10", "starting_structure": "a measured one from the Crystallography Open Database"}, "ground_state": {"method": "r²SCAN+rVV10", "program": "our DFT code", "energy_above_hull_meV_per_atom": 0, "magnetic_order": "none"}, "notes_on_the_results": {"notes": ["VASP then ran HSE06 on five of the defect's structures and on the perfect cell, with the atoms held. Those are the states that were stable in r²SCAN or might become so, and the hybrid hasn't tested any other charge. The valence-band top is the perfect cell's highest level, moved by r²SCAN's step from its k-point to the true top, and the gap of 3.1 eV is HSE06's by our DFT code. These values leave out spin–orbit coupling, which narrows the ground state's gap by 1.22 eV.", "As the Fermi level rises through the gap, the defect's charge goes from +3 to +1, then 0, then −1. (+3/+1) lies 0.73 eV above the valence-band top and 2.35 eV below the conduction-band bottom. It takes more than one electron at once (negative U), and there the charge +2 lies 0.49 eV higher. (+1/0) lies 0.97 eV above the valence-band top and 2.11 eV below the conduction-band bottom. (0/−1) lies 1.07 eV above the valence-band top and 2.01 eV below the conduction-band bottom.", "Counting from the valence-band top, the study from r²SCAN+rVV10's energies, in the same gap, has (+3/+1) at 0.61 eV; (+1/0) at 0.74 eV; (0/−1) at 1.10 eV.", "At a charge of −1, it has 2 Bi at 2.90 Å, where I had 2 Bi at 3.09 Å. At a charge of 0, with one unpaired electron and 74% of the atoms' spin on one Te, it has 2 Bi at 3.05 to 3.07 Å, where I had 2 Bi at 3.09 Å, and lies 0.3 Å off the site. At a charge of +1, it has 2 I at 2.90 to 3.34 Å and 2 Bi at 3.20 to 3.25 Å, where I had 2 Bi at 3.09 Å, and lies 0.6 Å off the site, and 2 I atoms have moved 0.9 to 1.2 Å towards the defect's site. At a charge of +3, it has 4 I at 2.99 Å, where I had 2 Bi at 3.09 Å (of which 2 Bi are now 3.66 to 5.47 Å away), and lies 2.7 Å off the site.", "At a charge of +3 it has moved so far that it is really an interstitial beside a vacancy. Only the nearest neighbours are listed, so longer bonds may be left out.", "The charge 0 is stable by only 0.05 eV, which is within this method's error, so it may not be stable at all. In such a compound of Bi, HSE06's gap may be too wide as well as too narrow, and the levels' depths err with it."], "on_the_method": {"known_error": "Only two deep acceptors' levels were checked, which were 0.06 and 0.13 eV deeper than measured."}}, "run_times": {"this_property": ["Our DFT code, r²SCAN single point, 2 runs (8 atoms): 5 s (3×3×3 k-mesh) and 10 s (5×5×5 k-mesh) on 4 vCPUs (AMD EPYC).", "Our DFT code, r²SCAN single point with band energies, 3 runs (8 atoms, 3×3×3 k-mesh): from 9 s (bands at 25 k-points) to 12 s (bands at 52 k-points) on 4 vCPUs (AMD EPYC), summing to 32 s.", "Our DFT code, HSE06 single point with band energies (8 atoms, 3×3×3 k-mesh, bands at 4 k-points): 55 s on 16 vCPUs (AMD EPYC).", "Our DFT code, r²SCAN single point with band energies (8 atoms, 4×4×4 k-mesh, bands at 4 k-points): 13 s on 4 vCPUs (AMD EPYC).", "Our DFT code, r²SCAN DFPT Γ-point phonons, permittivity and Born charges with their ground state (8 atoms, 4×4×4 k-mesh, further k-points of its own for the field's response): 80 s on 4 vCPUs (AMD EPYC 9R45).", "pydefect, finite-size charge corrections, 23 runs: 2 to 3 s each on 4 vCPUs, summing to 49 s.", "Its runs, timed or not, include those on the perfect crystal, and the semilocal search for the defect's structures."]}}